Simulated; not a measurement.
{"formula": "MgZnSe2", "space_group": "I-42d", "property": "point defect", "of": {"defect": "interstitial Se"}, "method": {"name": "r²SCAN+rVV10 supercell at one k-point, searched from several starting structures in PBEsol, corrected for its size, and set against HSE06's band edges", "program": "VASP 6.6.1, with our DFT code for the band edges and the permittivity, and pydefect 0.10.1 for the correction", "known_error": "This sort of defect wasn't checked systematically, but donors' levels deeper than 0.1 eV were 0.4 eV from measured ones on average, and anion vacancies' 0.6 eV; formation energies were 0.5 eV off for Schottky and Frenkel pairs, nearly all in halides, and a like calculation of neutral oxygen vacancies was 0.8 eV off."}, "notes": ["The remaining notes are on the crystal's structure and ground state.", "The gap in r²SCAN+rVV10 is typically 20 to 30% too narrow, by our tests."], "caution": "Some of these results are doubtful; see the notes after them.", "values": {"host_band_gap_eV": 3.06, "stable_charges": [2, 1, 0, -2], "further_charges_may_be_stable": true, "transition_levels": [{"charges": "+2/+1", "above_valence_band_eV": 0.28, "below_conduction_band_eV": 2.78}, {"charges": "+1/0", "above_valence_band_eV": 0.33, "below_conduction_band_eV": 2.73}, {"charges": "0/-2", "above_valence_band_eV": 2.77, "below_conduction_band_eV": 0.29}], "formation_energy_with_fermi_level_at_valence_band_top_eV": {"+2": 1.04, "+1": 1.32, "0": 1.65, "-2": 7.18}, "formation_energy_with_fermi_level_in_mid_gap_eV": 1.65, "growth_for_these_energies": {"favours_the_defect": "most", "chemical_potentials_from_elements_at_0_K_eV": {"Se": -0.07}, "in_equilibrium_with": ["the phases into which the crystal would decompose, in its place", "solid ZnSe from the Materials Project", "solid MgSe₂ from the Materials Project"]}, "opposite_growth": {"chemical_potentials_from_elements_at_0_K_eV": {"Se": -1.66}, "in_equilibrium_with": ["the phases into which the crystal would decompose, in its place", "elemental Zn", "solid MgSe from the Materials Project"], "adds_to_formation_energy_eV": 1.59}, "unpaired_electrons": {"+2": 0, "+1": 1, "0": 0, "-2": 0}}, "structure": {"cell": {"a": 5.8, "c": 11.514}, "sites": [["Mg", "4a", 0, 0, 0], ["Zn", "4b", 0, 0, 0.5], ["Se", "8d", 0.2657, 0.25, 0.125]], "relaxed_in": "r²SCAN+rVV10", "starting_structure": "a calculated one from the Alexandria database"}, "ground_state": {"method": "r²SCAN+rVV10", "program": "our DFT code", "energy_above_hull_meV_per_atom": 25, "magnetic_order": "none"}, "notes_on_the_results": {"notes": ["Charges from +2 to −2 were calculated, in a supercell of 48 atoms whose images lie 10.8 Å apart. There, at one mean-value k-point, away from Γ, VASP relaxed a range of defect structures with PBEsol, and then, with r²SCAN+rVV10, the best at each charge that the defect held. A relaxation stops, often at its first step in the second functional, once it is predicted to gain under 4 meV more in the first or 8 meV in the second, and that gain is counted. One that runs out of steps may have up to 50 meV left. The size correction (after Kumagai and Oba) uses a static permittivity of 7.8 to 7.9 by axis.", "Aligned by the mean electrostatic potential, HSE06's valence-band top lies 0.34 eV below r²SCAN+rVV10's, and its conduction-band bottom 0.15 eV above r²SCAN+rVV10's, whose gap is 2.57 eV with the supercell's settings. Unless it is said below, a deep level stays put while those edges move, so its depth changes by that edge's shift.", "The level (0/−2) takes more than one electron at once, but there the charge −1 lies 0.08 eV higher with its hole self-trapped (and its self-interaction taken out), so near that a negative U isn't shown.", "At a charge of −2, it has 1 Zn at 2.35 Å and 3 Mg at 2.53 to 2.69 Å, and one Se atom has moved 1.5 Å away from it. At a charge of 0, it has 1 Se at 2.38 Å, 1 Zn at 2.39 Å and 2 Mg at 2.64 to 2.71 Å, and one Se atom has moved 1.2 Å away from it. At a charge of +1, with one unpaired electron and 56% of the atoms' spin on two Se, it has 1 Se at 2.32 Å, 1 Zn at 2.47 Å and 2 Mg at 2.73 to 2.77 Å, and one Se atom has moved 1.2 Å away from it. At a charge of +2, it has 3 Se at 2.46 to 2.95 Å and 1 Mg at 2.67 Å, and one Mg atom has moved 1.9 Å away from it.", "These energies put the crystal 25 meV per atom above its competing phases of other formulas, which is within the functional's error, so it is taken as level with them, which narrows the chemical potentials' range or fixes them. From its element at 0 K, whatever else that would form, it costs 0.07 eV less.", "The following capture's numbers are only for information, and aren't settled, since one of its two states is never stable. At a charge of −1 the defect can capture an electron from the conduction-band bottom, which frees 0.38 eV. The atoms then move, and give 0.81 eV to phonons, which is more than that, so it gives off no light. Of that relaxation, 0.12 eV is the correction for the cell's size, mostly for the ions' polarisation beyond it. The motion and its forces are only those within the cell. By the forces that set off that motion, the phonons' mean energy is 23 meV, and so the Huang–Rhys factor is 35. The two states' parabolas cross 0.06 eV up, which is the classical barrier to capture without light. Any error in HSE06's gap passes into these energies. This capture is at the level (−1/−2), 2.68 eV above the valence-band top and 0.38 eV below the conduction-band bottom. That isn't among the levels above, since the state at a charge of −1 misses being stable by 0.08 eV where it comes nearest. In that state the hole traps itself. It is shared by two Se, which close from 3.20 to 2.86 Å and hold 34% of its orbital each. Stiff modes rule the phonons' mean energy, so the Huang–Rhys factor is a lower bound.", "That near the valence-band top, and at so high a charge, (+2/+1) may not lie in the gap at all, given the error of the correction for the cell's size. That near the conduction-band bottom, and at so high a charge, (0/−2) may not lie in the gap at all, given the error of the correction for the cell's size. Its structures include those of a second search, for the crystal's doping limits, which chooses its own starting structures and charges. The best structure at a charge of −2 came from the search for a trapped hole, one of whose distortions stays when the hole is taken out. That search was then made again. Each of those new best structures, as PBEsol had it, was also relaxed at the charges beside its own, which gave no clearly lower state in which the defect holds its charge. Such a structure was kept in place of the first search's only if r²SCAN+rVV10 put it over 0.05 eV lower, both with and without the size correction and the band edges' moves. As a check, the structure that traps the hole was relaxed in r²SCAN+rVV10 without it, at a charge of −2. It ended level with the state that is counted, or 0.01 eV below it with the size correction. The values leave that gain out.", "With the Fermi level at the valence-band top, the formation energy is 4.50 eV at a charge of −1. By these runs that charge is never stable.", "The level (+2/+1) lies inside r²SCAN's own valence band, and would leave the gap if it moved with that edge to HSE06's. The level (+1/0) lies inside r²SCAN's own valence band, and would leave the gap if it moved with that edge to HSE06's. The charge +1 is stable by only 0.03 eV, which is within this method's error, so it may not be stable at all. Each charge's spin was chosen in PBEsol, at a k-point that splits degenerate levels, so a higher one may be the true one. Only its likeliest places were calculated, so a lower one may have been missed. Only the nearest neighbours are listed, so longer bonds may be left out. HSE06 often makes so wide a gap too narrow, by a few tenths of an eV or, in the widest, by over 2 eV, so levels may lie further from one edge or both than is given, and one just inside the true gap may be missed. The edges' error also passes into the formation energies of charged states, and of those with a shallow or localised carrier.", "Another form of this crystal is 1 meV per atom lower, so this one may be unstable to a distortion that this supercell can't hold."]}, "run_times": {"this_property": ["Our DFT code, r²SCAN single point, 2 runs (8 atoms): 7 s (75 k-points) and 12 s (200 k-points) on 4 vCPUs (AMD EPYC).", "Our DFT code, r²SCAN single point with band energies, 3 runs (8 atoms): from 9 s (75 k-points, bands at 3 k-points) to 16 s (75 k-points, bands at 49 k-points) on 4 vCPUs (AMD EPYC), summing to 34 s.", "Our DFT code, HSE06 single point (8 atoms, 75 k-points): 32 s on 16 vCPUs (AMD EPYC).", "Our DFT code, r²SCAN DFPT Γ-point phonons, permittivity and Born charges with their ground state (8 atoms, 75 k-points, further k-points of its own for the field's response): 28 s on 16 vCPUs (AMD EPYC).", "pydefect, finite-size charge corrections, 37 runs: 2 to 5 s each on 4 vCPUs, summing to 2.0 min.", "A calculation may also rest on runs that weren't added for it.", "Its runs, timed or not, include those on the perfect crystal, and any on an element, but not those behind its hull of competing phases."]}}